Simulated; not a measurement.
{"formula": "Hg(IO3)2", "space_group": "P2_1", "property": "Raman spectrum", "method": {"name": "harmonic modes at Γ, from force constants by displacements in r²SCAN+rVV10, and Born charges and Raman tensors by perturbation theory in r²SCAN, with Placzek's formula for a powder's areas at 532 nm and 300 K, off resonance", "program": "The DFT code, with our own scripts for the modes, their symmetries and their areas", "known_error": "In our tests on 40 insulators, half of 110 measured Raman lines were met within 1.4%, and nine in ten within 7%; the line of largest area was the one that is measured strongest in 8 of 10 crystals (whose spectra we took from memory), and no efficiency was set against a measured one."}, "notes": ["Strongest means of largest area. Widths aren't calculated, and a narrow line may stand taller.", "Only a few kinds of bond are examined in naming a mode's motion, so it may also stretch others.", "Stability away from Γ wasn't calculated.", "The values leave out spin–orbit coupling.", "The remaining notes are on the crystal's structure and ground state.", "The gap in r²SCAN+rVV10 is typically 20 to 30% too narrow, by our tests."], "caution": "Some of these results are doubtful; see the notes after them.", "values": {"lines_allowed_by_symmetry": 51, "strongest_line_cm-1": 699, "strongest_line_percent_of_area": 13, "strongest_line_efficiency_1e-9_per_cm_per_sr": 650, "total_efficiency_1e-9_per_cm_per_sr": 5100, "lines": [{"frequency_cm-1": 44, "symmetry": "A", "area_percent_of_strongest": null, "kinetic_energy_and_motion": "Hg 53%, O 27%, I 20%"}, {"frequency_cm-1": 48, "symmetry": "B", "area_percent_of_strongest": null, "kinetic_energy_and_motion": "Hg 55%, I 26%, O 19%"}, {"frequency_cm-1": 56, "symmetry": "A", "area_percent_of_strongest": 8, "kinetic_energy_and_motion": "Hg 54%, I 31%, O 16%"}, {"frequency_cm-1": 58, "symmetry": "B", "area_percent_of_strongest": 22, "kinetic_energy_and_motion": "Hg 41%, I 38%, O 21%"}, {"frequency_cm-1": 65, "symmetry": "A", "area_percent_of_strongest": 15, "kinetic_energy_and_motion": "Hg 61%, O 21%, I 18%"}, {"frequency_cm-1": 78, "symmetry": "A", "area_percent_of_strongest": 13, "kinetic_energy_and_motion": "O 69%, I 24%"}, {"frequency_cm-1": 82, "symmetry": "B", "area_percent_of_strongest": 12, "kinetic_energy_and_motion": "I 47%, O 29%, Hg 25%; shifts IO₃ groups"}, {"frequency_cm-1": 92, "symmetry": "B", "area_percent_of_strongest": 1, "kinetic_energy_and_motion": "O 39%, I 32%, Hg 29%"}, {"frequency_cm-1": 101, "symmetry": "A", "area_percent_of_strongest": 5, "kinetic_energy_and_motion": "I 39%, Hg 31%, O 30%; shifts IO₃ groups"}, {"frequency_cm-1": 103, "symmetry": "A", "area_percent_of_strongest": 59, "kinetic_energy_and_motion": "I 72%, O 23%; shifts IO₃ groups"}, {"frequency_cm-1": 105, "symmetry": "B", "area_percent_of_strongest": 9, "kinetic_energy_and_motion": "I 51%, O 44%; shifts IO₃ groups"}, {"frequency_cm-1": 114, "symmetry": "B", "area_percent_of_strongest": 3, "kinetic_energy_and_motion": "O 47%, I 45%; shifts IO₃ groups"}, {"frequency_cm-1": 116, "symmetry": "A", "area_percent_of_strongest": 1, "kinetic_energy_and_motion": "I 46%, O 45%"}, {"frequency_cm-1": 129, "symmetry": "A", "area_percent_of_strongest": 8, "kinetic_energy_and_motion": "I 42%, O 34%, Hg 24%"}, {"frequency_cm-1": 130, "symmetry": "A", "area_percent_of_strongest": 9, "kinetic_energy_and_motion": "O 73%, I 26%; turns IO₃ groups"}, {"frequency_cm-1": 130, "symmetry": "B", "area_percent_of_strongest": 5, "kinetic_energy_and_motion": "Hg 47%, I 32%, O 21%"}, {"frequency_cm-1": 141, "symmetry": "B", "area_percent_of_strongest": 3, "kinetic_energy_and_motion": "O 78%, I 20%; turns IO₃ groups"}, {"frequency_cm-1": 146, "symmetry": "A", "area_percent_of_strongest": 9, "kinetic_energy_and_motion": "O 63%, I 32%"}, {"frequency_cm-1": 170, "symmetry": "B", "area_percent_of_strongest": 1, "kinetic_energy_and_motion": "O 75%, I 21%; turns IO₃ groups"}, {"frequency_cm-1": 176, "symmetry": "A", "area_percent_of_strongest": 5, "kinetic_energy_and_motion": "O 67%, I 30%; turns IO₃ groups"}, {"frequency_cm-1": 195, "symmetry": "B", "area_percent_of_strongest": 8, "kinetic_energy_and_motion": "O 67%, I 32%; turns IO₃ groups"}, {"frequency_cm-1": 200, "symmetry": "A", "area_percent_of_strongest": 17, "kinetic_energy_and_motion": "O 60%, I 37%; turns IO₃ groups"}, {"frequency_cm-1": 216, "symmetry": "B", "area_percent_of_strongest": 8, "kinetic_energy_and_motion": "O 89%; turns IO₃ groups"}, {"frequency_cm-1": 225, "symmetry": "A", "area_percent_of_strongest": 15, "kinetic_energy_and_motion": "O 75%, I 24%; turns IO₃ groups"}, {"frequency_cm-1": 234, "symmetry": "B", "area_percent_of_strongest": "<1", "kinetic_energy_and_motion": "O 66%, I 29%; turns IO₃ groups"}, {"frequency_cm-1": 236, "symmetry": "A", "area_percent_of_strongest": 2, "kinetic_energy_and_motion": "O 82%; turns IO₃ groups"}, {"frequency_cm-1": 264, "symmetry": "B", "area_percent_of_strongest": 2, "kinetic_energy_and_motion": "O 89%; turns IO₃ groups"}, {"frequency_cm-1": 287, "symmetry": "B", "area_percent_of_strongest": 3, "kinetic_energy_and_motion": "O 93%; bends IO₃ groups"}, {"frequency_cm-1": 296, "symmetry": "A", "area_percent_of_strongest": 10, "kinetic_energy_and_motion": "O 92%; bends IO₃ groups"}, {"frequency_cm-1": 323, "symmetry": "B", "area_percent_of_strongest": 4, "kinetic_energy_and_motion": "O 85%; bends IO₃ groups"}, {"frequency_cm-1": 324, "symmetry": "A", "area_percent_of_strongest": 13, "kinetic_energy_and_motion": "O 93%; bends IO₃ groups"}, {"frequency_cm-1": 349, "symmetry": "A", "area_percent_of_strongest": 18, "kinetic_energy_and_motion": "O 91%; bends IO₃ groups"}, {"frequency_cm-1": 350, "symmetry": "B", "area_percent_of_strongest": 15, "kinetic_energy_and_motion": "O 85%; bends IO₃ groups"}, {"frequency_cm-1": 387, "symmetry": "A", "area_percent_of_strongest": 8, "kinetic_energy_and_motion": "O 94%; bends IO₃ groups"}, {"frequency_cm-1": 400, "symmetry": "B", "area_percent_of_strongest": 5, "kinetic_energy_and_motion": "O 92%; bends IO₃ groups"}, {"frequency_cm-1": 411, "symmetry": "A", "area_percent_of_strongest": 28, "kinetic_energy_and_motion": "O 92%; bends IO₃ groups"}, {"frequency_cm-1": 430, "symmetry": "B", "area_percent_of_strongest": 3, "kinetic_energy_and_motion": "O 94%; bends IO₃ groups"}, {"frequency_cm-1": 453, "symmetry": "A", "area_percent_of_strongest": 4, "kinetic_energy_and_motion": "O 94%; bends IO₃ groups"}, {"frequency_cm-1": 453, "symmetry": "B", "area_percent_of_strongest": 2, "kinetic_energy_and_motion": "O 93%; bends IO₃ groups"}, {"frequency_cm-1": 637, "symmetry": "B", "area_percent_of_strongest": 5, "kinetic_energy_and_motion": "O 90%; stretches I–O antisymmetrically"}, {"frequency_cm-1": 661, "symmetry": "B", "area_percent_of_strongest": 38, "kinetic_energy_and_motion": "O 90%; stretches I–O antisymmetrically"}, {"frequency_cm-1": 662, "symmetry": "A", "area_percent_of_strongest": 19, "kinetic_energy_and_motion": "O 91%; stretches I–O antisymmetrically"}, {"frequency_cm-1": 670, "symmetry": "A", "area_percent_of_strongest": 69, "kinetic_energy_and_motion": "O 90%; stretches I–O antisymmetrically"}, {"frequency_cm-1": 686, "symmetry": "B", "area_percent_of_strongest": 10, "kinetic_energy_and_motion": "O 89%; stretches I–O"}, {"frequency_cm-1": 699, "symmetry": "A", "area_percent_of_strongest": 100, "kinetic_energy_and_motion": "O 89%; stretches I–O"}, {"frequency_cm-1": 706, "symmetry": "B", "area_percent_of_strongest": 3, "kinetic_energy_and_motion": "O 88%; stretches I–O antisymmetrically"}, {"frequency_cm-1": 738, "symmetry": "A", "area_percent_of_strongest": 38, "kinetic_energy_and_motion": "O 89%; stretches I–O antisymmetrically"}, {"frequency_cm-1": 748, "symmetry": "A", "area_percent_of_strongest": 37, "kinetic_energy_and_motion": "O 92%; stretches I–O"}, {"frequency_cm-1": 753, "symmetry": "A", "area_percent_of_strongest": 72, "kinetic_energy_and_motion": "O 92%; stretches I–O"}, {"frequency_cm-1": 775, "symmetry": "B", "area_percent_of_strongest": 22, "kinetic_energy_and_motion": "O 91%; stretches I–O"}, {"frequency_cm-1": 790, "symmetry": "B", "area_percent_of_strongest": 10, "kinetic_energy_and_motion": "O 92%; stretches I–O"}], "optical_modes_by_where_symmetry_allows_them": {"Raman and infrared": "26A + 25B"}, "mean_electronic_permittivity": 4.49}, "structure": {"cell": {"a": 5.707, "b": 5.616, "c": 8.915, "beta": 102.88}, "sites": [["Hg", "2a", 0.0792, 0, 0.1724], ["I", "2a", 0.2741, 0.4816, 0.5724], ["I", "2a", 0.4355, 0.5209, 0.1526], ["O", "2a", 0.0355, 0.6902, 0.5812], ["O", "2a", 0.1688, 0.3369, 0.0686], ["O", "2a", 0.2294, 0.3216, 0.7449], ["O", "2a", 0.3109, 0.6704, 0.3022], ["O", "2a", 0.3375, 0.7552, 0.0113], ["O", "2a", 0.4714, 0.1718, 0.3402]], "relaxed_in": "r²SCAN+rVV10", "starting_structure": "a measured one from the Crystallography Open Database"}, "ground_state": {"method": "r²SCAN+rVV10", "program": "dft", "energy_above_hull_meV_per_atom": 0, "magnetic_order": "none"}, "notes_on_the_results": {"notes": ["Its lines under 50 cm⁻¹ aren't counted among the strongest, in the shares or in the efficiencies. They lie close to the laser's own line, and their areas go nearly as the inverse square of an unsure frequency. As calculated, and in percent of the strongest line above 50 cm⁻¹, those areas are 57 at 44 and 35 at 48 cm⁻¹.", "The line at 753 cm⁻¹ is 72% as strong as the strongest, so the calculation's error could make them change places.", "In the vibration at 699 cm⁻¹, with the largest move of an atom taken as 0.1 Å, the first-order changes of length include −0.04 to +0.11 Å for I–O (1.81 to 1.85 Å long, and changing most at 1.83) and −0.06 to 0.00 Å for Hg–O (2.22 to 2.65 Å long, and changing most at 2.22).", "For the three strongest lines above 50 cm⁻¹, the sites with at least 15% of the kinetic energy are: O6 (34%), O2 (26%) and O4 (22%) in the A line at 699 cm⁻¹; O1 (61%) and O3 (19%) in the A line at 753 cm⁻¹; O3 (48%) and O4 (37%) in the A line at 670 cm⁻¹. An element's sites are numbered in the structure's order.", "Polar modes are given at their transverse frequencies, with only the Raman area that is scattered within about 15 cm⁻¹ of those. Their longitudinal and oblique waves scatter at other frequencies, up to 796 cm⁻¹, and are left out of the lines, the total and the shares."]}, "run_times": {"this_property": ["r²SCAN+rVV10 finite-difference Γ-point phonons with their ground state (18 atoms, 36 k-points): 3.5 min on 16 vCPUs (Intel Xeon).", "r²SCAN DFPT permittivity and Born charges with their ground state (18 atoms, 36 k-points, further k-points of its own for the field's response): 19 s on 16 vCPUs (Intel Xeon).", "r²SCAN DFPT Raman tensors and χ⁽²⁾ with their ground state (18 atoms, 18 k-points, 48-point k-mesh for the density and further k-points of its own for the field's response): 2.2 min on 16 vCPUs (Intel Xeon).", "Together these used 97 vCPU-minutes."]}}